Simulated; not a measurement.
{"series": "The resistance of the (10-16)[1-210] symmetric tilt boundary in hcp conductors", "what_changes": "the conductor, and with it any crystal structure and the boundary's lowest form, such as which element lies on its plane", "about": "These values are gathered from the members' own records, and the series may have further members that aren't given here. A pair of members is compared in the methods that have both. The methods disagree on it if two put it in opposite orders, each by more than any stated margin, and it's otherwise too close to tell if one is within that margin. Signs are counted likewise. A percentage is null where the mean size is within the margin. Agreement between methods doesn't show that they're right.", "quantities": [{"quantity": "the specific resistance at 300 K, in fΩ m²", "methods_and_checks": [{"for": ["Co (hcp)"], "about": "The resistance leaves out the perfect crystals' ballistic one. In a magnet each spin's resistance is found alone, and the two are combined in parallel. This method missed its lab check. As a share of what measured polycrystals show for each boundary crossed, which is itself uncertain by up to twofold, the median resistance of clean coincidence boundaries was about 90% in Al, 20% in Cu and 20% in Ni. Against less certain measurements it was about 50% in Au and 80% in Mo. Aluminium's coherent twin resisted 9 times as much as in its one measurement, in each of two programs. Earlier studies by this method missed too, as real boundaries in bulk metals resisted more than the calculated ones."}, {"for": ["Hf (hcp)", "Os (hcp)", "Re (hcp)"], "about": "Landauer transmission from plane-wave DFT, in r²SCAN, PBEsol, LAK (the meta-GGA of Lebeda, Aschebrock and Kümmel) and PBEsol+SOC (with spin–orbit coupling), across one flat, ordered boundary that r²SCAN relaxed from potentials' proposals. The resistance leaves out the perfect crystals' ballistic one. This method missed its lab check. As a share of what measured polycrystals show for each boundary crossed, which is itself uncertain by up to twofold, the median resistance of clean coincidence boundaries was about 90% in Al, 20% in Cu and 20% in Ni. Against less certain measurements it was about 50% in Au and 80% in Mo. Aluminium's coherent twin resisted 9 times as much as in its one measurement, in each of two programs. Earlier studies by this method missed too, as real boundaries in bulk metals resisted more than the calculated ones."}, {"for": ["Ti (hcp)"], "about": "Landauer transmission from plane-wave DFT, in r²SCAN, PBEsol and LDA, across one flat, ordered boundary that r²SCAN relaxed from potentials' proposals. The resistance leaves out the perfect crystals' ballistic one. This method missed its lab check. As a share of what measured polycrystals show for each boundary crossed, which is itself uncertain by up to twofold, the median resistance of clean coincidence boundaries was about 90% in Al, 20% in Cu and 20% in Ni. Against less certain measurements it was about 50% in Au and 80% in Mo. Aluminium's coherent twin resisted 9 times as much as in its one measurement, in each of two programs. Earlier studies by this method missed too, as real boundaries in bulk metals resisted more than the calculated ones."}, {"for": ["Zr (hcp)"], "about": "Landauer transmission from plane-wave DFT, in r²SCAN, PBEsol and LAK (the meta-GGA of Lebeda, Aschebrock and Kümmel), across one flat, ordered boundary that r²SCAN relaxed from potentials' proposals. The resistance leaves out the perfect crystals' ballistic one. This method missed its lab check. As a share of what measured polycrystals show for each boundary crossed, which is itself uncertain by up to twofold, the median resistance of clean coincidence boundaries was about 90% in Al, 20% in Cu and 20% in Ni. Against less certain measurements it was about 50% in Au and 80% in Mo. Aluminium's coherent twin resisted 9 times as much as in its one measurement, in each of two programs. Earlier studies by this method missed too, as real boundaries in bulk metals resisted more than the calculated ones."}], "members": [{"member": "Co (hcp)"}, {"member": "Hf (hcp)", "note": "In the transmission's longer slab r²SCAN leaves a force of 0.10 eV/Å on a relaxed atom.", "r²SCAN": 3.32, "PBEsol": 3.14, "LAK": 3.14, "PBEsol+SOC": 3.28}, {"member": "Os (hcp)", "note": "In the transmission's longer slab r²SCAN leaves a force of 0.15 eV/Å on a relaxed atom.", "r²SCAN": 0.981, "PBEsol": 0.963, "LAK": 1.04, "PBEsol+SOC": 1.02}, {"member": "Re (hcp)", "note": "The bicrystal in which it was searched was distorted even in its grains' middles, so thicker grains may have another form. An atom moved by 0.2 Å in the last relaxation, so this form differs from the bicrystal's. In the transmission's longer slab r²SCAN leaves a force of 0.18 eV/Å on a relaxed atom.", "r²SCAN": 1.26, "PBEsol": 1.19, "LAK": 1.41, "PBEsol+SOC": 1.59}, {"member": "Ti (hcp)", "note": "In PBEsol and LDA: the program warned of lost moment.", "r²SCAN": 2.23, "PBEsol": 2.17, "LDA": 2.16}, {"member": "Zr (hcp)", "note": "An atom moved by 0.2 Å in the last relaxation, so this form differs from the bicrystal's.", "r²SCAN": 2.56, "PBEsol": 2.46, "LAK": 2.67}]}]}